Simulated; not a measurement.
{"formula": "C11H11N5O4", "space_group": "P-1", "property": "refractive index and optical absorption", "method": {"name": "r²SCAN+rVV10 by independent particles, moved to HSE06's gap, without excitons, local fields, phonons or spin–orbit coupling", "program": "dft", "known_error": "In our tests on three crystals of molecules or rare-gas atoms the refractive index was 6 to 9% too high, partly because their relaxed cells are denser than the measured ones."}, "notes": ["Local fields, which are strong in a molecule or a molecular ion, would lower the index most along its bonds, and can halve the birefringence, though they hardly changed a carbonate's.", "The onsets rest on HSE06's gap, which is too narrow in such crystals, and leave out excitons, which lower a real edge and so take back much of that error, or reverse it. In our two tests, that gap lay 0.3 and 0.4 eV above the measured edge of absorption.", "Coordinates of k are in the reciprocal axes of the conventional cell.", "The remaining notes are on the crystal's structure and ground state.", "In a crystal of molecules, the gap in r²SCAN+rVV10 was typically 35 to 45% narrower than by G₀W₀ in our tests."], "values": {"refractive_index_at_long_wavelengths": 1.83, "electronic_permittivity": 3.36, "refractive_index_at_589_nm": 1.91, "refractive_index_at_589_nm_by_polarisation": {"at 40° from a": 1.54, "at 26° from b": 1.95, "at 36° from c": 2.18}, "birefringence_at_long_wavelengths": 0.53, "birefringence_at_589_nm": 0.644, "abbe_number": 13, "onset_of_direct_absorption_at_1_per_μm_eV": 3.49, "onset_above_band_gap_eV": 0.01, "onset_of_direct_absorption_at_10_per_μm_eV": 3.5, "direct_absorption_at_589_nm_per_μm": 0, "efficiency_of_an_ideal_solar_cell_0.5_μm_thick_by_direct_absorption_percent": 1.3}, "structure": {"cell": {"a": 4.155, "b": 10.472, "c": 13.543, "alpha": 77.57, "beta": 84.19, "gamma": 83.8}, "sites": [["C", "2i", 0.025, 0.125, 0.3222], ["C", "2i", 0.0237, 0.6795, 0.5652], ["C", "2i", 0.1474, 0.1999, 0.4693], ["C", "2i", 0.1487, 0.6412, 0.2179], ["C", "2i", 0.1228, 0.2926, 0.9268], ["C", "2i", 0.1735, 0.103, 0.4122], ["C", "2i", 0.1442, 0.7536, 0.713], ["C", "2i", 0.1736, 0.869, 0.1266], ["C", "2i", 0.1672, 0.6556, 0.6563], ["C", "2i", 0.2603, 0.7641, 0.2104], ["C", "2i", 0.3028, 0.7309, 0.808], ["H", "2i", 0.0503, 0.0494, 0.2778], ["H", "2i", 0.0484, 0.6048, 0.52], ["H", "2i", 0.0961, 0.0995, 0.9978], ["H", "2i", 0.2134, 0.564, 0.282], ["H", "2i", 0.2591, 0.1826, 0.5405], ["H", "2i", 0.2426, 0.5339, 0.848], ["H", "2i", 0.3089, 0.0093, 0.4377], ["H", "2i", 0.3046, 0.5622, 0.6816], ["H", "2i", 0.3934, 0.922, 0.7976], ["H", "2i", 0.4819, 0.5966, 0.9234], ["H", "2i", 0.5114, 0.811, 0.9051], ["O", "2i", 0.2508, 0.9829, 0.1068], ["O", "2i", 0.299, 0.313, 0.9892], ["O", "2i", 0.4419, 0.1117, 0.7182], ["O", "2i", 0.4669, 0.3171, 0.6481], ["N", "2i", 0.0197, 0.1699, 0.9368], ["N", "2i", 0.0325, 0.389, 0.8465], ["N", "2i", 0.3621, 0.61, 0.8598], ["N", "2i", 0.3893, 0.8307, 0.8413], ["N", "2i", 0.4587, 0.7796, 0.2851]], "relaxed_in": "r²SCAN+rVV10", "starting_structure": "a measured one from the Crystallography Open Database"}, "ground_state": {"method": "r²SCAN+rVV10", "program": "dft", "energy_above_hull_meV_per_atom": 255, "magnetic_order": "none"}, "notes_on_the_results": {"notes": ["Every transition is moved up by 0.78 eV, which makes the least direct gap 3.49 eV, as in HSE06. That is also its band gap, to within 0.02 eV.", "The transition across r²SCAN+rVV10's least direct gap, at the zone-boundary point k = (0.5, 0.5, 0.5), is allowed: its Kane energy 2|p|²/m is 1.17 eV, as a mean over polarisations. That is summed over the 2 transitions within about 0.03 eV of the lowest. Another strong transition lies only 0.09 eV higher, and isn't counted.", "Some polarisation reaches 1 per μm at 3.49 eV, and at 3.96 eV all of them do, a spread of 0.47 eV. The first polarisation lies at 38° from a and the last at 42° from a, 78° apart.", "Up to 10 eV, the mean ε₂, smoothed by 0.1 eV, has 5 peaks, of which the lowest in energy and the most prominent are 2.5 at 3.6 eV, 5.1 at 5.4 eV, 2.5 at 6.5 eV and 2.2 at 7.9 eV.", "The remaining notes are on the crystal's structure and ground state.", "Its volume ends 7% smaller than in the measured structure from which it began. The calculation leaves out thermal and zero-point expansion."]}, "run_times": {"this_property": ["HSE06 single point with band energies (62 atoms, 20 k-points, bands at 5 k-points): 52 s on 32 vCPUs (Intel Xeon).", "r²SCAN+rVV10 single point with independent-particle optics (62 atoms, 32 k-points, 247 bands, k·p interpolation between the k-points): 60 s on 16 vCPUs (Intel Xeon).", "r²SCAN+rVV10 single point with independent-particle optics (62 atoms, 32 k-points, 1 k-point for the optics, 85 empty bands): 45 s on 16 vCPUs (Intel Xeon).", "Together these used 56 vCPU-minutes."]}}